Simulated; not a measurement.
{"formula": "HfNi15", "space_group": "P4/mmm", "property": "magnetic ground state among collinear orders", "method": {"name": "r²SCAN", "program": "dft", "known_error": "On metals of V to Ni other than oxides and halides in our tests, it told rightly whether a magnet has a net moment or is an antiferromagnet in 82 of 96, made strong magnets' net moments 14% too large on average, and gave moments to 13 of 22 that have no magnetic order. Its competing phases and elements may have used any of our builds. Put on one zero, their energies agreed within 0.13 meV per atom in nine of ten, but about one magnetic run in fifty ended in another state."}, "notes": ["The moments are spins alone, and a site's is that within a sphere whose radius is about 0.4 of its atom's shortest bond.", "A label such as Ni1 counts that element's sites, in the structure's order.", "The values with spin–orbit coupling rest on a further run, with no atom moved and the spins started along c. All the others leave it out.", "Moments that are too large can reverse the polarisation's sign, as they do in iron.", "In our tests r²SCAN made most magnetic metals' net moments too large, a few by over half. A weak moment can be several times too large, and even a large one may not be real."], "caution": "Some of these results are doubtful; see the notes after them.", "values": {"magnetic_order": "ferromagnetic", "kind_of_order_is_decided_in_this_method": false, "net_moment_μB_per_formula_unit": 9.21, "magnetisation_T": 0.61, "site_moments_μB": {"Hf": -0.06, "Ni1": 0.84, "Ni2": 0.06, "Ni3": 0.81, "Ni4": 0.88, "Ni5": 0.79, "Ni6": 0.45, "Ni7": 0.85}, "spin_polarisation_at_fermi_level_percent": -68, "with_spin_orbit": {"sizes_of_spin_moments_μB": {"Ni": {"from": 0.07, "to": 0.88}}, "net_spin_moment_μB_per_formula_unit": 9.29}, "without_it_on_the_same_k_points": {"sizes_of_spin_moments_μB": {"Ni": {"from": 0.07, "to": 0.89}}, "net_spin_moment_μB_per_formula_unit": 9.32}, "list_of_orders": [{"order": "spins opposed in none of the Ni4–Ni7 pairs at 2.44 Å and all of the Ni6–Ni6 pairs at 3.87 Å", "energy_meV_per_magnetic_atom": -0.6}, {"order": "parallel spins", "energy_meV_per_magnetic_atom": 0}, {"order": "spins opposed in half of the Ni4–Ni7 pairs at 2.44 Å (0.4 to 0.7 μB on only 5/7 of the Ni)", "energy_meV_per_magnetic_atom": 66}]}, "structure": {"cell": {"a": 3.545, "c": 14.1}, "sites": [["Hf", "1a", 0, 0, 0], ["Ni", "1b", 0, 0, 0.5], ["Ni", "1c", 0.5, 0.5, 0], ["Ni", "1d", 0.5, 0.5, 0.5], ["Ni", "2g", 0, 0, 0.2603], ["Ni", "2h", 0.5, 0.5, 0.2573], ["Ni", "4i", 0, 0.5, 0.1373], ["Ni", "4i", 0, 0.5, 0.3789]], "relaxed_in": "r²SCAN", "starting_structure": "a calculated one, made by putting other elements into a structure from the Materials Project or the Crystallography Open Database and relaxing it with the learned potential PET-OMat"}, "ground_state": {"method": "r²SCAN", "program": "dft", "energy_above_hull_meV_per_atom": 42}, "notes_on_the_results": {"notes": ["By their coarse meshes of k-points, the list's energies can be several meV off.", "The polarisation is averaged over about 0.1 eV, and is negative since it favours the minority spin.", "The magnetic order is undecided, since the lowest states are too close to rank with confidence. One of them has opposed spins and no net moment, and the values are for another.", "This is the lowest state found from 17 collinear starts. The list's distances and energies, per magnetic atom, are from rougher runs with fewer k-points, on the structure relaxed from parallel spins. With the full k-points, and relaxed only where that promised a gain, the best other state lies 0.2 meV per magnetic atom higher. The list leaves out the state without moments, which lies at +92. The atoms that count as magnetic here are 93% of the Ni."]}}